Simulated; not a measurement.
{"formula": "Sc2MnZn6", "space_group": "P-3m1", "property": "relaxed structure and formation energy", "method": {"name": "r²SCAN", "program": "dft", "known_error": "On magnetic metals in our tests, it missed measured formation enthalpies by 0.08 eV per atom and volumes by 2% on average. Its competing phases and elements may have used any of our builds. Put on one zero, their energies agreed within 0.13 meV per atom in nine of ten, but about one magnetic run in fifty ended in another state."}, "notes": ["A learned potential took the relaxation's first steps, and DFT finished it. No distortion of lower symmetry was looked for, except any that an order of spins or orbitals brings, so the crystal may be unstable against one.", "The hull is built from a list of measured and predicted phases of these elements, in the same method. Most of those were relaxed by a learned potential and then loosely by DFT, which in a few left the potential's cell as it was.", "In our tests the cohesive energies of 22 transition metals missed by 0.4 eV per atom on average, and a compound carries its elements' errors in proportion.", "The states at the Fermi level are averaged over about 0.1 eV.", "The formation energy is relative to hcp Sc (ferromagnetic in r²SCAN, unlike the real metal; the moments lower that metal by about 40 meV per Sc atom), antiferromagnetic δ-Mn (lower in r²SCAN than its usual form) and hcp Zn.", "Our list of phases has no other structure of this formula, so none was compared.", "r²SCAN can give a metal moments that are too large, or that the real one lacks, and can choose the wrong order."], "structure": {"cell": {"a": 5.431, "c": 5.746}, "sites": [["Sc", "2d", "1/3", "2/3", 0.1293], ["Mn", "1a", 0, 0, 0], ["Zn", "6i", 0.1769, 0.8231, 0.6674]], "relaxed_in": "r²SCAN", "before_relaxation": {"source": "a calculated one from the Alexandria database", "space_group": "P-3m1", "cell": {"a": 5.42, "c": 5.847}, "sites": [["Sc", "2d", "1/3", "2/3", 0.1225], ["Mn", "1a", 0, 0, 0], ["Zn", "6i", 0.1744, 0.8256, 0.6727]]}}, "values": {"formation_energy_eV_per_atom": -0.256, "energy_above_hull_meV_per_atom": 67, "cohesive_energy_eV_per_atom": 2.49, "band_gap_eV": 0.0, "states_at_fermi_level_per_eV_per_atom": 0.61, "unenhanced_sommerfeld_coefficient_mJ_per_K2_per_mol_of_atoms": 1.43, "density_g_per_cm3": 6.08, "volume_Å3_per_atom": 16.31, "magnetic_order": "antiferromagnetic", "kind_of_order_is_decided_in_this_method": true, "net_moment_μB_per_formula_unit": 0.0, "dimensions_of_bonding": 3, "is_polar": false, "nearest_neighbours_Å": {"Mn–Zn": 2.53, "Sc–Zn": 2.96}, "neighbours": {"Sc": "12 Zn (6 at 2.96, 3 at 3.03 and 3 at 3.42 Å), 3 Mn at 3.22 Å and 3 Sc at 3.47 Å", "Mn": "6 Zn at 2.53 Å and 6 Sc at 3.22 Å [icosahedron]", "Zn": "1 Mn at 2.53 Å, 6 Zn (2 at 2.54, 2 at 2.55 and 2 at 2.88 Å) and 4 Sc (2 at 2.96, 1 at 3.03 and 1 at 3.42 Å)"}, "lowest_mixture_of_other_formulas": [{"formula": "ScZn3", "space_group": "Pnma", "share_of_atoms": 0.667, "formation_energy_eV_per_atom": -0.359, "structure_is_by_analogy": true}, {"formula": "Mn2Zn", "space_group": "I4/mmm", "share_of_atoms": 0.167, "formation_energy_eV_per_atom": -0.093, "structure_is_from": "our own calculations"}, {"formula": "ScZn2", "space_group": "P6/mmm", "share_of_atoms": 0.167, "formation_energy_eV_per_atom": -0.407, "structure_is_by_analogy": true}], "energy_above_that_mixture_meV_per_atom": 67}, "run_times": {"relaxation_and_ground_state": ["The learned potential PET-OMat, first guess at the structure, which DFT may not use (9 atoms): 10 s on 4 vCPUs (AMD EPYC).", "r²SCAN single point (9 atoms, 72 k-points, spin-polarised): 9 s on 4 vCPUs (AMD EPYC).", "r²SCAN relaxation (9 atoms, 336 k-points, spin-polarised, 6 steps): 7 s on 16 vCPUs (AMD EPYC).", "r²SCAN single point, 5 runs (9 atoms, spin-polarised, light settings): from 19 s (7×7×7 k-mesh) to 32 s (8×8×8 k-mesh) on 4 vCPUs (Intel Xeon), summing to 2.1 min.", "r²SCAN single point, 5 runs (spin-polarised): from 10 s (18 atoms, 256 k-points, light settings) to 39 s (18 atoms, 405 k-points) on 16 vCPUs, summing to 2.0 min.", "r²SCAN single point with band energies (18 atoms, 405 k-points, bands at 112 k-points, spin-polarised): 22 s on 16 vCPUs (AMD EPYC).", "Together these used 49 vCPU-minutes."]}}